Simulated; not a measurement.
{"material": "amorphous Hf₆₃Al₁₉Si₁₈ oxide", "family": "amorphous high-κ oxides", "design": {"base": "Hf", "second": "Si", "second_percent": 18, "third": "Al", "third_percent": 19, "fourth": null, "fourth_percent": 0, "nitrogen": 0}, "nominal_atomic_percent": {"Al": 6.54, "Hf": 21.69, "O": 65.58, "Si": 6.2}, "method": "One cell of this glass, which learned potentials quenched from the melt and DFT then relaxed. One cell's values scatter about the glass's. Springs kept the hot anions from pairing. So fast a quench leaves more disorder than a real glass has, and the composition may really crystallise or unmix. VASP then calculated the cells in r²SCAN+rVV10 at one k-point, without spin. A cell counts as relaxed if no force is over 0.15 eV/Å. A learned potential proposes how the ions follow a strain or a field, and directions in which it slides are pinned. That can leave one cell's modulus a fifth too high. The moduli are Voigt's averages, an upper bound. Neighbours are counted within 1.32 times the cation's usual distance to its three nearest anions, and their means are over the cations. The mean bond length averages each kind of bond's median. The formation energy is from the elements' crystals and molecules, whose runs had their own cutoff and k-meshes, with no correction. The electrons' responses are plain r²SCAN's. The spectrum is of independent electrons on a finer mesh, with the empty bands raised by HSE06's shift. Tauc's line is fitted where α is 30,000 to 200,000 per cm, and no gap is given where it ends well below the cells' lowest transitions. The index is at 633 nm, from ε∞ in a finite field, with that spectrum's dispersion.", "check_against_measurements": {"summary": "Against measurements on dense films and bulk glasses of oxides and oxynitrides, this method's mean error, and its root-mean-square error in a change, were: density 1% low and 5% (45 cases); Young's modulus 18% low and 21% (29 cases); index 1% high and 3% (34 cases); dielectric constant κ 3% low and 37% (76 cases); Tauc gap 13% low and 23% (31 cases, and 1 with no value). Over amorphous materials of all sorts, they were 1% high and 2% for 50 bond lengths, and 1% high and 13% for 53 coordination numbers. No formation energy or thermal conductivity was compared.", "properties": {"density": {"bar": "met", "least_change_taken_as_resolved": "12%"}, "Young's modulus": {"bar": "missed, with an error in a change of 21% (23% among films), against a bar of 11% and 64% for predicting no change", "least_change_taken_as_resolved": "26%"}, "refractive index": {"bar": "missed, with an error in a change of 4.1% among films, against a bar of 3.5% and 19% for predicting no change", "least_change_taken_as_resolved": "7%"}, "dielectric constant κ": {"bar": "missed, with an error in a change of 37% (45% among films), against a bar of 15% and 90% for predicting no change", "least_change_taken_as_resolved": "57%"}, "Tauc gap": {"bar": "missed, with an error in a change of 23%, against a bar of 9% and 39% for predicting no change", "least_change_taken_as_resolved": "26%"}, "mean bond length": {"bar": "missed, with an error in a change of 2.7% among films, against a bar of 2% and 22% for predicting no change", "least_change_taken_as_resolved": "4%"}, "mean coordination number": {"bar": "missed, with an error in a change of 13% (15% among films), against a bar of 10% and 69% for predicting no change", "least_change_taken_as_resolved": "17%"}}}, "atoms_in_the_cell": {"Al": 6, "Hf": 22, "O": 65, "Si": 6}, "density_g_per_cm3": 7.414, "youngs_modulus_gpa": 122.02, "mean_coordination": 5.735, "mean_bond_length_angstrom": 2.008, "formation_energy_ev_per_atom": -3.478, "static_dielectric_constant": 15.238, "refractive_index": 1.952, "tauc_gap_ev": 5.501, "bulk_modulus_gpa": 115.872, "shear_modulus_gpa": 46.063, "electronic_dielectric_constant": 3.714, "hse06_gap_between_levels_at_gamma_ev": 5.714, "failures": [], "structure_from_the_learned_potential": {"cubic_cell_side_angstrom": 10.63, "positions_angstrom": {"Al": [[5.746, 9.353, 1.535], [0.759, 1.856, 5.04], [2.512, 0.018, 9.625], [2.314, 1.128, 2.247], [5.654, 3.982, 10.024], [0.737, 9.711, 6.897]], "Hf": [[1.545, 4.893, 2.026], [3.062, 8.972, 4.245], [7.972, 7.432, 0.292], [2.854, 1.914, 7.167], [5.035, 1.012, 4.22], [6.064, 8.037, 5.077], [0.336, 7.716, 9.259], [8.154, 4.615, 2.894], [9.663, 1.863, 2.571], [6.187, 6.185, 7.906], [5.212, 4.61, 4.58], [8.169, 8.713, 7.667], [6.658, 1.255, 0.702], [10.195, 0.041, 9.95], [5.122, 9.205, 8.779], [4.701, 6.548, 2.137], [10.051, 6.384, 6.033], [8.469, 0.329, 5.554], [8.843, 4.801, 8.807], [8.37, 3.602, 5.99], [2.455, 8.515, 0.961], [3.042, 5.615, 8.042]], "O": [[5.979, 6.071, 5.858], [9.347, 8.336, 2.24], [10.079, 3.364, 9.37], [6.258, 5.649, 3.201], [1.415, 4.036, 0.22], [10.111, 3.794, 2.486], [1.447, 8.641, 2.851], [4.318, 7.142, 8.175], [8.184, 1.872, 7.175], [4.886, 4.79, 0.889], [2.797, 6.54, 1.34], [7.039, 5.223, 9.767], [1.809, 6.465, 9.286], [3.574, 4.839, 5.94], [2.17, 3.551, 8.369], [8.011, 8.965, 5.598], [4.741, 4.651, 8.635], [5.765, 0.39, 2.321], [1.31, 0.821, 6.369], [7.816, 2.543, 1.901], [0.306, 6.426, 1.978], [6.472, 2.367, 9.322], [3.672, 0.476, 8.344], [9.617, 10.311, 7.153], [1.932, 9.006, 5.796], [8.241, 5.916, 1.503], [1.12, 9.789, 8.668], [8.973, 5.213, 4.675], [1.419, 5.829, 6.535], [8.868, 0.015, 3.492], [9.113, 8.94, 9.538], [10.469, 8.006, 7.289], [2.827, 2.793, 1.919], [6.866, 8.718, 3.281], [1.625, 3.196, 5.712], [10.391, 7.536, 4.472], [1.244, 1.489, 9.486], [6.12, 8.324, 7.07], [0.584, 8.863, 0.255], [9.531, 6.407, 9.801], [8.383, 0.97, 9.779], [0.932, 1.464, 3.35], [9.845, 4.566, 7.023], [5.093, 2.844, 3.24], [1.421, 5.148, 4.04], [6.072, 7.594, 1.023], [6.739, 0.939, 5.145], [7.0, 3.645, 4.584], [3.347, 8.985, 9.829], [5.616, 10.193, 10.489], [6.791, 10.502, 8.037], [4.132, 8.731, 2.094], [5.116, 2.549, 0.648], [6.804, 7.862, 9.226], [3.764, 4.794, 2.988], [8.319, 6.68, 7.364], [10.276, 0.84, 1.066], [4.194, 2.04, 5.809], [7.67, 9.759, 1.184], [4.296, 7.256, 4.136], [9.611, 2.057, 4.938], [7.279, 4.343, 7.457], [3.187, 0.292, 3.546], [4.824, 9.644, 5.039], [2.44, 0.1, 0.817]], "Si": [[0.083, 7.692, 2.923], [4.342, 3.477, 1.893], [2.018, 4.756, 5.44], [8.209, 9.403, 2.682], [7.413, 1.322, 8.491], [1.05, 3.152, 9.573]]}}, "structure_relaxed_by_dft": {"cubic_cell_side_angstrom": 10.586, "positions_angstrom": {"Al": [[5.706, 9.313, 1.511], [0.763, 1.853, 5.03], [2.528, 0.025, 9.577], [2.293, 1.102, 2.235], [5.627, 3.955, 9.987], [0.748, 9.673, 6.872]], "Hf": [[1.522, 4.86, 2.042], [3.054, 8.923, 4.221], [7.936, 7.416, 0.286], [2.877, 1.95, 7.118], [5.032, 0.992, 4.19], [6.047, 7.974, 5.042], [0.318, 7.687, 9.215], [8.085, 4.591, 2.876], [9.628, 1.867, 2.576], [6.16, 6.149, 7.86], [5.161, 4.532, 4.581], [8.14, 8.671, 7.635], [6.64, 1.246, 0.678], [10.175, 0.039, 9.911], [5.105, 9.163, 8.72], [4.68, 6.521, 2.141], [9.995, 6.359, 5.998], [8.445, 0.321, 5.534], [8.794, 4.766, 8.78], [8.336, 3.584, 5.962], [2.44, 8.449, 0.93], [3.021, 5.612, 8.036]], "O": [[5.957, 6.018, 5.826], [9.314, 8.317, 2.199], [10.033, 3.32, 9.332], [6.216, 5.613, 3.211], [1.417, 4.027, 0.218], [10.096, 3.796, 2.487], [1.445, 8.617, 2.834], [4.299, 7.127, 8.138], [8.183, 1.864, 7.15], [4.865, 4.764, 0.899], [2.79, 6.495, 1.354], [7.002, 5.198, 9.745], [1.828, 6.484, 9.311], [3.549, 4.855, 5.948], [2.157, 3.544, 8.335], [7.98, 8.914, 5.566], [4.715, 4.628, 8.601], [5.758, 0.379, 2.316], [1.341, 0.822, 6.347], [7.788, 2.551, 1.89], [0.308, 6.411, 1.949], [6.454, 2.362, 9.274], [3.678, 0.492, 8.283], [9.593, 10.283, 7.135], [1.933, 8.942, 5.788], [8.201, 5.91, 1.51], [1.131, 9.738, 8.633], [8.919, 5.19, 4.654], [1.396, 5.824, 6.564], [8.818, 0.023, 3.472], [9.073, 8.902, 9.502], [10.399, 7.98, 7.255], [2.799, 2.762, 1.904], [6.833, 8.663, 3.248], [1.626, 3.201, 5.682], [10.316, 7.535, 4.447], [1.255, 1.474, 9.457], [6.095, 8.272, 7.023], [0.569, 8.837, 0.257], [9.482, 6.372, 9.759], [8.341, 0.95, 9.753], [0.93, 1.442, 3.348], [9.81, 4.543, 7.001], [5.088, 2.816, 3.201], [1.381, 5.204, 4.062], [6.027, 7.56, 0.997], [6.712, 0.936, 5.158], [6.964, 3.605, 4.562], [3.35, 8.949, 9.775], [5.586, 10.162, 10.435], [6.778, 10.45, 7.986], [4.106, 8.692, 2.09], [5.082, 2.527, 0.621], [6.779, 7.83, 9.175], [3.718, 4.747, 2.998], [8.276, 6.631, 7.335], [10.243, 0.856, 1.068], [4.219, 2.133, 5.749], [7.633, 9.716, 1.156], [4.26, 7.208, 4.128], [9.576, 2.055, 4.911], [7.235, 4.302, 7.43], [3.178, 0.29, 3.539], [4.822, 9.596, 5.006], [2.438, 0.087, 0.806]], "Si": [[0.081, 7.671, 2.9], [4.309, 3.45, 1.877], [1.995, 4.773, 5.444], [8.17, 9.368, 2.66], [7.398, 1.315, 8.449], [1.05, 3.131, 9.539]]}}, "run_times": ["melt and quench on the learned potential PET-MAD-S 1.6 (with VASP's single points, to correct its pressure), 6 runs (96 to 101 atoms): 3,646 to 8,245 s each on 4 vCPUs (AMD EPYC, Intel Xeon).", "r²SCAN+rVV10 relaxation in VASP, 6 runs (96 to 101 atoms): 320 to 785 s each on 16 vCPUs (AMD EPYC, Intel Xeon).", "r²SCAN response to a field in VASP, 4 runs (96 to 101 atoms): 764 to 2,063 s each on 16 vCPUs (AMD EPYC, Intel Xeon).", "r²SCAN+rVV10 force constants in VASP, 4 runs (96 to 101 atoms): 528 to 811 s each on 16 vCPUs (AMD EPYC).", "r²SCAN+rVV10 elastic constants in VASP, 6 runs (96 to 101 atoms): 749 to 1,691 s each on 16 vCPUs (AMD EPYC, Intel Xeon).", "HSE06 levels in VASP, 4 runs (96 to 101 atoms): 178 to 208 s each on 16 vCPUs (AMD EPYC, Intel Xeon).", "r²SCAN optical spectrum in VASP, 4 runs (96 to 101 atoms): 526 to 839 s each on 16 vCPUs (AMD EPYC, Intel Xeon)."]}